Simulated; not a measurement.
{"material": "amorphous SiO₂/largely crystalline HfO₂ with an oxide layer of 75% B and 25% Pm", "family": "dipole layers between amorphous silica and largely crystalline hafnia", "design": {"dopant": "B", "codopant": "Pm", "share": 25}, "added_cations_1e14_per_cm2": {"B": 5.44, "Pm": 1.81}, "method": "Learned potentials made this structure. NEP89 quenched the two films, and PET-MAD relaxed them, and then, with every mass set to 25 u, melted the middle of the stack at 5000 K, held it at 3200 K for 4.5 ps, cooled it to 1400 K in 9 ps and then to 100 K, and relaxed it. r²SCAN in our DFT code at 500 eV (PAW, Γ point, dipole correction) then relaxed it for up to 12 steps, towards 0.12 eV/Å. Atoms tagged 0 stayed where the potentials put them, and those tagged 2 moved as one body. The undoped stacks' and crystalline oxides' values were calculated beforehand in our DFT code, with the same PAW files. A threshold shift is the vacuum step of a blank, which is the same stack with a layer of HfO₂, less this stack's. The learned potential is poor for open 4f shells, so it melted La in place of Pm, and only the DFT relaxation tells the two apart. There Pm is trivalent, with its 4f electrons held in the core, so their levels are left out of the gap.", "check_against_measurements": "This method missed its check: for six elements, differences between mean shifts were 0.32 V off, where 0.25 was allowed and predicting no change gives 0.44. That supports a large change's direction, and not its size. The other quantities are unchecked. No measured shift was compared for B. No measured shift was compared for Pm.", "limits": "There is no silicon channel, gate metal or fixed charge, and the layer was put at the interface by hand. The potentials have no explicit long-range electrostatics. PET-MAD's energies favour large dipoles more than r²SCAN's do, so it probably exaggerates differences between layers. The slab's free faces can set its gap. The melt's height is fixed by an assumed volume for each oxide, which the added thickness mostly repeats.", "note": "This is one small glass. Its step scatters from glass to glass by 0.6 to 1.2 V, depending on the layer, so only the mean of many is a prediction. A state's shares are as our DFT code divides it among the atoms, and another division would give other shares.", "caution": "Some of these results are doubtful; see the notes after them.", "zero_of_the_shifts": "The blank only adds HfO₂ to HfO₂, which should shift nothing, yet its vacuum step lies 0.26 ± 0.05 V from that of the stack with no layer, for an unknown cause. So the zero of these shifts is unsure by about that much, and those from the blank were mostly more negative than the measured ones.", "threshold_shift_of_all_cells_V": {"mean": -0.311, "standard_error": 0.077, "cells": 128, "mean_from_the_stack_with_no_layer": -0.047}, "r2SCAN": {"vacuum_step_hafnia_less_silica_eV": -0.591, "slab_gap_eV": 4.482, "highest_filled_state_shares": {"O": 0.96, "Si": 0.0, "Hf": 0.04, "B": 0.0, "Pm": 0.0}, "lowest_empty_state_shares": {"O": 0.41, "Si": 0.01, "Hf": 0.54, "B": 0.01, "Pm": 0.03}, "threshold_shift_V": -0.934, "largest_force_left_eV_per_angstrom": 0.084, "dopants": {"B": {"effective_coordination_number": 2.95, "oxygen_bond_angstrom": 1.371, "share_of_its_oxygens_on_Si": 0.18, "share_of_its_oxygens_on_Hf": 0.76}, "Pm": {"effective_coordination_number": 4.81, "oxygen_bond_angstrom": 2.346, "share_of_its_oxygens_on_Si": 0.3, "share_of_its_oxygens_on_Hf": 0.7}}, "Si_O_Si_bridges": 44, "oxygens_on_one_Si": 8, "O_O_bonds": 0}, "structure_from_the_learned_potentials": {"cell_angstrom": [10.5, 10.5, 29.0], "elements": "O Si Si O O O Si O O O O Si O Si Si O Si Si O O O Si Si O O O O O O O O O Si O O O Si Si O O O Si O O O O Si O Si O Si O O O O Si O O Si Si O O Si Si O O Si O Si O O O Hf O O Hf O O Hf O O O Hf Hf Hf O O Hf O O Hf O O Hf O O O Hf O O O O O O Hf Hf O O O O O O O O O O O Hf Hf O O O O O O Hf Hf O O Hf O O Hf Hf Hf O O O O Hf O Hf Hf Hf B Pm O B O O B O O O O O B O O O Pm B B O", "tags": "11011110011110101111101110110111100101000000001100000110011111001001000012212211222112212211122211111112211121121222122111212212221122222111122111111111111111111111", "positions_angstrom": [[1.469, 2.468, 9.574], [1.706, 7.933, 9.433], [0.545, 3.571, 8.894], [2.386, 1.023, 11.573], [0.05, 4.664, 10.025], [9.441, 1.788, 10.246], [5.545, 1.874, 11.819], [4.433, 6.752, 5.307], [5.133, 9.379, 5.803], [7.926, 9.513, 13.424], [4.856, 5.493, 9.54], [10.038, 6.118, 10.548], [4.48, 1.448, 12.951], [8.955, 9.348, 6.944], [4.058, 8.771, 11.304], [5.259, 4.156, 5.363], [3.128, 0.533, 12.919], [7.498, 10.004, 14.953], [0.022, 3.896, 19.478], [5.113, 1.771, 10.252], [9.03, 4.27, 15.37], [8.358, 6.497, 8.197], [1.936, 0.999, 10.038], [5.863, 3.423, 12.176], [1.888, 3.825, 15.241], [4.256, 7.725, 7.745], [8.703, 6.517, 9.749], [4.465, 7.695, 16.4], [6.817, 6.023, 8.121], [6.836, 0.919, 11.99], [5.292, 0.552, 17.664], [4.847, 7.482, 11.79], [4.714, 0.444, 9.371], [9.848, 2.943, 7.92], [9.446, 10.3, 8.158], [3.134, 0.577, 9.048], [4.066, 5.213, 5.741], [9.625, 2.36, 11.786], [5.896, 3.523, 7.774], [5.955, 1.586, 5.848], [10.474, 4.151, 5.63], [6.244, 3.152, 6.228], [1.408, 8.662, 7.981], [2.59, 8.597, 5.74], [10.284, 9.016, 6.018], [8.441, 7.936, 7.518], [7.14, 4.227, 11.617], [8.649, 9.889, 10.758], [6.064, 0.06, 6.462], [7.864, 3.404, 6.041], [1.165, 8.214, 6.448], [2.559, 4.74, 5.294], [1.379, 4.453, 7.797], [2.698, 8.711, 10.43], [0.702, 10.448, 9.968], [1.242, 4.994, 6.245], [0.971, 6.608, 6.276], [2.45, 6.515, 9.205], [8.172, 0.05, 12.182], [9.627, 0.22, 9.715], [5.028, 9.72, 10.393], [7.092, 4.191, 10.013], [9.262, 3.897, 6.705], [3.867, 6.323, 8.534], [3.635, 9.491, 12.724], [5.434, 0.229, 7.961], [4.122, 8.143, 6.146], [0.444, 7.433, 10.306], [6.134, 4.733, 8.835], [9.126, 5.378, 7.347], [7.634, 10.082, 6.304], [3.843, 5.244, 7.34], [2.037, 1.806, 15.819], [5.6, 7.656, 21.89], [5.599, 10.38, 21.696], [5.603, 1.377, 16.014], [9.1, 7.656, 21.888], [7.352, 5.17, 23.651], [0.582, 7.651, 18.32], [6.663, 2.995, 16.702], [9.102, 10.379, 21.697], [0.349, 2.729, 23.701], [9.1, 3.877, 23.278], [8.73, 2.514, 16.418], [5.66, 0.024, 19.501], [3.849, 5.171, 23.651], [9.098, 2.406, 21.888], [4.098, 7.449, 18.465], [3.849, 7.979, 23.703], [7.349, 2.728, 23.706], [9.112, 0.307, 19.384], [0.506, 1.525, 19.955], [9.624, 6.071, 12.116], [9.101, 9.126, 23.28], [0.35, 7.978, 23.703], [0.351, 10.421, 23.654], [2.235, 0.656, 14.22], [2.081, 5.148, 19.602], [2.289, 6.245, 17.924], [0.324, 5.806, 14.47], [10.256, 5.441, 17.646], [7.825, 9.678, 18.29], [4.906, 5.659, 17.382], [0.349, 5.171, 23.651], [2.1, 3.876, 23.278], [0.177, 3.838, 14.238], [6.895, 5.836, 19.865], [5.538, 3.97, 19.498], [7.35, 10.419, 23.653], [7.765, 1.059, 15.316], [3.771, 6.212, 20.064], [9.102, 5.13, 21.694], [3.84, 0.771, 20.021], [2.101, 10.379, 21.696], [5.6, 5.13, 21.695], [5.6, 2.405, 21.891], [2.512, 8.69, 18.656], [5.6, 3.877, 23.278], [7.349, 6.541, 22.178], [0.576, 7.559, 16.302], [8.151, 8.92, 15.985], [8.458, 3.443, 12.092], [2.1, 2.405, 21.888], [7.34, 1.047, 20.071], [3.85, 2.729, 23.704], [3.85, 1.29, 22.179], [6.692, 4.7, 17.895], [7.35, 7.978, 23.705], [2.099, 5.13, 21.695], [2.1, 9.126, 23.279], [5.886, 9.975, 14.965], [10.476, 2.129, 15.392], [0.349, 6.54, 22.177], [5.601, 9.127, 23.28], [0.348, 1.29, 22.178], [2.099, 7.657, 21.887], [3.85, 10.42, 23.654], [8.578, 3.867, 18.151], [7.424, 6.039, 16.632], [2.075, 0.056, 19.286], [0.177, 9.483, 19.234], [7.349, 1.291, 22.18], [3.849, 6.541, 22.177], [9.269, 6.379, 15.897], [8.303, 8.785, 17.391], [5.877, 7.551, 13.764], [3.947, 2.239, 15.74], [5.965, 4.939, 20.301], [7.249, 5.708, 12.302], [9.055, 7.73, 17.758], [0.886, 2.793, 19.487], [4.843, 5.899, 14.944], [5.377, 8.618, 19.288], [0.423, 3.059, 12.393], [2.145, 3.136, 19.166], [9.344, 1.032, 12.692], [4.899, 6.395, 16.207], [0.626, 6.495, 20.006], [9.435, 1.397, 17.842], [8.329, 6.835, 14.015], [2.243, 6.148, 15.545], [8.466, 6.215, 12.831], [9.766, 4.461, 18.432], [1.954, 0.816, 17.514]]}, "structure_after_r2SCAN": {"cell_angstrom": [10.5, 10.5, 29.0], "elements": "O Si Si O O O Si O O O O Si O Si Si O Si Si O O O Si Si O O O O O O O O O Si O O O Si Si O O O Si O O O O Si O Si O Si O O O O Si O O Si Si O O Si Si O O Si O Si O O O Hf O O Hf O O Hf O O O Hf Hf Hf O O Hf O O Hf O O Hf O O O Hf O O O O O O Hf Hf O O O O O O O O O O O Hf Hf O O O O O O Hf Hf O O Hf O O Hf Hf Hf O O O O Hf O Hf Hf Hf B Pm O B O O B O O O O O B O O O Pm B B O", "tags": "11011110011110101111101110110111100101000000001100000110011111001001000012212211222112212211122211111112211121121222122111212212221122222111122111111111111111111111", "positions_angstrom": [[1.491, 2.465, 9.547], [1.71, 7.916, 9.43], [0.545, 3.571, 8.894], [2.447, 1.05, 11.568], [0.051, 4.658, 10.019], [9.469, 1.762, 10.227], [5.63, 1.749, 11.857], [4.433, 6.752, 5.307], [5.133, 9.379, 5.803], [8.134, 9.348, 13.373], [4.855, 5.497, 9.538], [10.028, 6.108, 10.539], [4.561, 1.324, 12.984], [8.955, 9.348, 6.944], [4.084, 8.687, 11.332], [5.259, 4.156, 5.363], [3.158, 0.491, 12.905], [7.689, 9.757, 14.914], [0.251, 3.668, 19.293], [5.202, 1.648, 10.293], [9.157, 4.125, 15.304], [8.358, 6.497, 8.197], [1.97, 1.007, 10.042], [5.921, 3.306, 12.193], [2.018, 3.754, 15.283], [4.256, 7.725, 7.745], [8.69, 6.508, 9.749], [4.512, 7.414, 16.218], [6.817, 6.023, 8.121], [6.909, 0.784, 12.065], [5.54, 0.37, 17.56], [4.863, 7.423, 11.891], [4.742, 0.362, 9.395], [9.848, 2.943, 7.92], [9.446, 10.3, 8.158], [3.168, 0.544, 9.072], [4.066, 5.213, 5.741], [9.669, 2.32, 11.77], [5.896, 3.523, 7.774], [5.955, 1.586, 5.848], [10.474, 4.151, 5.63], [6.244, 3.152, 6.228], [1.408, 8.662, 7.981], [2.59, 8.597, 5.74], [10.284, 9.016, 6.018], [8.441, 7.936, 7.518], [7.155, 4.151, 11.609], [8.72, 9.835, 10.735], [6.064, 0.06, 6.462], [7.864, 3.404, 6.041], [1.165, 8.214, 6.448], [2.559, 4.74, 5.294], [1.379, 4.453, 7.797], [2.723, 8.628, 10.448], [0.748, 10.439, 9.961], [1.242, 4.994, 6.245], [0.971, 6.608, 6.276], [2.432, 6.491, 9.169], [8.28, -0.048, 12.186], [9.671, 0.199, 9.709], [5.048, 9.598, 10.37], [7.076, 4.156, 10.005], [9.262, 3.897, 6.705], [3.867, 6.323, 8.534], [3.615, 9.449, 12.7], [5.434, 0.229, 7.961], [4.122, 8.143, 6.146], [0.433, 7.422, 10.282], [6.134, 4.733, 8.835], [9.126, 5.378, 7.347], [7.634, 10.082, 6.304], [3.843, 5.244, 7.34], [2.177, 1.71, 15.833], [5.836, 7.397, 21.783], [5.835, 10.12, 21.59], [5.756, 1.182, 15.897], [9.335, 7.396, 21.782], [7.587, 4.91, 23.544], [0.761, 7.443, 18.267], [6.817, 2.801, 16.56], [9.338, 10.12, 21.59], [0.585, 2.47, 23.594], [9.335, 3.617, 23.171], [8.885, 2.317, 16.331], [5.9, -0.215, 19.389], [4.085, 4.911, 23.545], [9.334, 2.146, 21.782], [4.274, 7.228, 18.342], [4.085, 7.719, 23.596], [7.585, 2.469, 23.6], [9.33, 0.115, 19.306], [0.722, 1.312, 19.851], [9.61, 6.041, 12.097], [9.337, 8.866, 23.173], [0.586, 7.718, 23.596], [0.586, 10.161, 23.547], [2.27, 0.604, 14.205], [2.308, 4.914, 19.492], [2.457, 6.008, 17.809], [0.432, 5.716, 14.402], [10.398, 5.272, 17.544], [8.01, 9.475, 18.249], [5.056, 5.428, 17.275], [0.584, 4.911, 23.545], [2.336, 3.616, 23.171], [0.322, 3.747, 14.226], [7.124, 5.584, 19.768], [5.708, 3.754, 19.384], [7.585, 10.159, 23.547], [7.922, 0.813, 15.277], [3.981, 6.01, 19.944], [9.337, 4.87, 21.587], [4.076, 0.513, 19.91], [2.336, 10.119, 21.59], [5.836, 4.871, 21.588], [5.836, 2.146, 21.784], [2.699, 8.464, 18.556], [5.836, 3.617, 23.171], [7.585, 6.282, 22.071], [0.738, 7.426, 16.261], [8.372, 8.696, 15.956], [8.494, 3.393, 12.056], [2.336, 2.145, 21.782], [7.557, 0.837, 19.978], [4.086, 2.47, 23.597], [4.085, 1.03, 22.073], [6.851, 4.485, 17.784], [7.586, 7.718, 23.598], [2.335, 4.87, 21.588], [2.336, 8.866, 23.172], [6.077, 9.649, 14.908], [10.635, 2.014, 15.345], [0.585, 6.281, 22.07], [5.836, 8.867, 23.173], [0.584, 1.03, 22.072], [2.335, 7.397, 21.78], [4.085, 10.16, 23.548], [8.747, 3.669, 18.047], [7.549, 5.888, 16.583], [2.294, -0.178, 19.21], [0.376, 9.275, 19.164], [7.585, 1.031, 22.073], [4.085, 6.282, 22.07], [9.39, 6.253, 15.854], [8.487, 8.57, 17.369], [5.927, 7.375, 13.826], [4.094, 2.055, 15.7], [6.184, 4.696, 20.199], [7.24, 5.634, 12.289], [9.22, 7.512, 17.755], [1.108, 2.562, 19.352], [4.926, 5.61, 14.82], [5.584, 8.389, 19.104], [0.476, 3.025, 12.345], [2.375, 2.898, 19.052], [9.425, 0.982, 12.666], [4.966, 6.099, 16.079], [0.85, 6.242, 19.917], [9.598, 1.204, 17.753], [8.313, 6.711, 14.021], [2.341, 6.025, 15.501], [8.456, 6.134, 12.818], [9.945, 4.26, 18.306], [2.137, 0.608, 17.456]]}, "notes_on_the_results": {"known_limit": "Where our DFT code holds a lanthanide's 4f shell in the core, it uses pslibrary's PAW files with an added f projector. That projector was set by agreement with VASP, so a repeat in VASP isn't wholly independent. "}, "run_times": ["melt and quench of 2 cells with the learned potential PET-MAD, 64 runs (164 atoms): 3,337 to 7,454 s each on 4 vCPUs (AMD EPYC).", "r²SCAN relaxation in our DFT code, 128 runs (164 atoms): 127 to 736 s each on 16 vCPUs (AMD EPYC, Intel Xeon).", "HSE06 single point in our DFT code, 4 runs (164 atoms): 388 to 731 s each on 16 vCPUs (AMD EPYC, Intel Xeon)."]}